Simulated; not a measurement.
{"formula": "AgGaAl2", "space_group": "C2/c", "property": "orbital make-up of the electronic states", "method": {"name": "r²SCAN, with Löwdin's projections of the states", "program": "our DFT code", "known_error": "In our tests on 61 crystals, our DFT code and VASP agreed within 0.05 eV on a centre and 1 point on a share nine times in ten, but another choice of orbitals often changes a share by 10 to 60% of itself, and typically moves a centre by 0.1 eV, or by 0.3 for an early metal's d and 0.7 for a metal's p."}, "notes": ["Our DFT code projects the states on free atoms' orbitals, made orthogonal by Löwdin's method, and our own script averages over energy, so counts and shares are approximate.", "A shell's centre is the mean energy of the middle 80% of its filled states, over all its element's atoms, and its marks are the means around their 10% and 90% points. Its count includes its share of the bonds, so a formally empty shell has one too.", "Energies are from the Fermi level, and states are counted down to −12 eV, or −17 for Ga 4s, Ga 4p and Al 3p. A shell may have gaps between its marks, so its centre is a mean and needn't be a level. Weight in a distant band can pull a mark far out, and the centre too.", "Densities of states are of both spins, and are converged to about 5%, except beside narrow peaks and in dips. Those at the Fermi level are averaged over about 0.1 eV, so beside a steep edge they take in its tail.", "The rest of the states lies in shells that aren't named, such as most elements' outer s, or in no orbital, as between the atoms. Most metals' empty p shells aren't projected on, so their neighbours' counts and shares take in part of that weight."], "caution": "The crystal's structure or ground state is in some doubt; see the notes after the results.", "structure": {"cell": {"a": 9.401, "b": 5.868, "c": 5.143, "beta": 110.56}, "sites": [["Ag", "4e", 0, 0.1326, 0.25], ["Ga", "4e", 0, 0.6298, 0.25], ["Al", "8f", 0.2485, 0.1199, 0.7409]], "relaxed_in": "r²SCAN", "starting_structure": "a calculated one from the Alexandria database"}, "values": {"filled_shells": {"Ag 4d": {"electrons_per_atom": 9.7, "centre_eV": -5.92, "lower_mark_eV": -6.9, "upper_mark_eV": -4.4}, "Ga 4s": {"electrons_per_atom": 1.2, "centre_eV": -6.01, "lower_mark_eV": -10.3, "upper_mark_eV": -1.1}, "Ga 4p": {"electrons_per_atom": 2.2, "centre_eV": -4.31, "lower_mark_eV": -8.7, "upper_mark_eV": -0.8}, "Al 3p": {"electrons_per_atom": 2.1, "centre_eV": -4.5, "lower_mark_eV": -9.0, "upper_mark_eV": -0.9}}, "states_at_the_fermi_level_per_eV_per_atom": 0.33, "mean_states_per_eV_per_atom_in_ranges_from_the_fermi_level": {"−1.5 to 0 eV": 0.32, "−0.3 to 0 eV": 0.33, "0 to 0.3 eV": 0.32, "0 to 1.5 eV": 0.33}, "shares_at_the_fermi_level_percent": {"Al 3p": 33, "Ga 4p": 23, "Ga 4s": 9, "Ag 4d": 5, "the rest": 29}, "states_at_the_fermi_level_per_eV_per_atom_of_its_element": {"Ag 4d": 0.071, "Ga 4s": 0.12, "Ga 4p": 0.31, "Al 3p": 0.22}}, "ground_state": {"method": "r²SCAN", "program": "our DFT code", "energy_above_hull_meV_per_atom": 73, "magnetic_order": "none"}, "notes_on_the_results": {"notes": ["Within 1.5 eV of the Fermi level the density of states, per eV and atom and averaged over about 0.1 eV, is highest (0.38) at the upper end of that range. Within 1.5 eV of the Fermi level it is lowest (0.29) at −0.65 eV.", "The remaining notes are on the crystal's structure and ground state.", "Another structure of this formula, one from Alexandria in space group R-3m, lies 28 meV per atom below the crystal."]}, "run_times": {"this_property": ["Our DFT code, r²SCAN single point with density of states (8 atoms, 392 k-points, 14×14×14 k-mesh for the density of states): 38 s on 16 vCPUs (Intel Xeon)."]}}